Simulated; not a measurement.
{"formula": "Cu2ZnF8", "space_group": "P2_1/c", "property": "refractive index and optical absorption", "method": {"name": "r²SCAN by independent particles, moved to HSE06's gap, without excitons, local fields, phonons or spin–orbit coupling", "program": "dft"}, "notes": ["The onsets share the error of HSE06's gap. In our one test on a compound with trivalent Cu, Ag or Au, the mixed-valent AgO, HSE06's gap was a few tenths of an eV narrower than the measured one, though it often overstates other metals' gaps between d levels.", "Coordinates of k are in the reciprocal axes of the conventional cell.", "The remaining notes are on the crystal's structure and ground state.", "In our tests on oxides and fluorides of Cu or Ag that is beyond divalent, the gap in r²SCAN was typically 45 to 65% narrower than HSE06's, which may itself be too wide."], "caution": "Some of these results are doubtful; see the notes after them.", "values": {"refractive_index_at_long_wavelengths": 1.78, "electronic_permittivity": 3.15, "refractive_index_at_589_nm": 1.85, "refractive_index_at_589_nm_by_polarisation": {"along b": 1.52, "at 35° from a": 1.98, "at 54° from c": 2.02}, "birefringence_at_long_wavelengths": 0.428, "birefringence_at_589_nm": 0.504, "abbe_number": 12, "onset_of_direct_absorption_at_1_per_μm_eV": 3.27, "onset_above_band_gap_eV": 0.17, "onset_of_direct_absorption_at_10_per_μm_eV": 3.69, "direct_absorption_at_589_nm_per_μm": 0, "efficiency_of_an_ideal_solar_cell_0.5_μm_thick_by_direct_absorption_percent": 2.4}, "structure": {"cell": {"a": 5.303, "b": 4.926, "c": 10.636, "beta": 108.76}, "sites": [["Cu", "4e", 0.3719, 0.2404, 0.3148], ["Zn", "2a", 0, 0, 0], ["F", "4e", 0.0859, 0.2029, 0.1736], ["F", "4e", 0.1715, 0.2224, 0.4193], ["F", "4e", 0.3413, 0.7154, 0.5452], ["F", "4e", 0.4293, 0.7493, 0.2884]], "relaxed_in": "r²SCAN", "starting_structure": "a guess, made by putting other elements into another crystal's structure, and relaxing or resizing it with learned potentials"}, "ground_state": {"method": "r²SCAN", "program": "dft", "energy_above_hull_meV_per_atom": 94, "magnetic_order": "none"}, "notes_on_the_results": {"notes": ["The shift to HSE06's gap, of 2.12 eV, is probably set by d or f levels. It would then be false for the other transitions, and this spectrum far from the real one.", "Every transition is moved up by 2.12 eV, which makes the least direct gap 3.16 eV, as in HSE06. The band gap in HSE06 is 3.10 eV, and without phonons nothing is absorbed between the two.", "The transition across r²SCAN's least direct gap, at a point near k = (0.5, 0.45, 0), is forbidden or nearly so: its Kane energy 2|p|²/m is under 0.01 eV. The first transition at that point whose mean Kane energy is 1 eV or more lies 2.59 eV higher.", "Some polarisation reaches 1 per μm at 3.21 eV, and at 3.34 eV all of them do, a spread of 0.13 eV. The first polarisation lies along a and the last at 19° from c, 52° apart.", "Up to 10 eV, the mean ε₂, smoothed, has peaks of 2.2 at 4.1 eV, 4.2 at 5.0 eV, 3.4 at 5.9 eV and 2.5 at 7.0 eV.", "Sunlight (AM1.5G) offers 1.4 mA/cm² above the band gap of 3.10 eV, of which a film 500 nm thick on a mirror, with no reflection at its front, absorbs 0.9 by direct transitions. With only the radiative loss of a perfect absorber with that gap, a film's efficiency would be 2.4%. That is as uncertain as the absorption near the edge.", "The shift exceeds the gap that it corrects, so the strength of the absorption near the edge is uncertain.", "If this gap lies between the filled and the empty d levels of Cu, HSE06 may overstate it, since in pyrite it sets such levels over 1 eV farther apart than GW does (Zhang and Jiang, 2021, Front. Chem. 9, 747972). The onsets would then be too high, and the index too low.", "In hindsight, the test on AgO probably shows no error of HSE06's."], "on_the_method": {"known_error": "In our test on pyrite, in which so large a shift was set by d levels, this method put the edge of absorption over 1 eV too high."}}, "run_times": {"this_property": ["HSE06 single point with band energies (22 atoms, 64 k-points, bands at 3 k-points): 61 s on 16 vCPUs (AMD EPYC).", "r²SCAN single point with independent-particle optics, 2 runs (22 atoms, 140 k-points): 21 s (1 k-point for the optics, 28 empty bands) and 4.2 min (60 empty bands) on 16 vCPUs (AMD EPYC).", "Together these used 89 vCPU-minutes."]}}